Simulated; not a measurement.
{"formula": "PdGaCrO6", "space_group": "P4_2nm", "property": "orbital make-up of the electronic states", "method": {"name": "r²SCAN, with Löwdin's projections of the states", "program": "our DFT code", "known_error": "In our tests on 61 crystals, our DFT code and VASP agreed within 0.05 eV on a centre and 1 point on a share nine times in ten, but another choice of orbitals often changes a share by 10 to 60% of itself, and typically moves a centre by 0.1 eV, or by 0.3 for an early metal's d and 0.7 for a metal's p."}, "notes": ["Our DFT code projects the states on free atoms' orbitals, made orthogonal by Löwdin's method, and our own script averages over energy, so counts and shares are approximate.", "A shell's centre is the mean energy of the middle 80% of its filled states, over all its element's atoms, and its marks are the means around their 10% and 90% points. Its count includes its share of the bonds, so a formally empty shell has one too.", "What a shell has below the lowest energy that is counted, as in the 2s bands of N, O and F, is left out, so its count can be short.", "Energies are from the valence-band top, and states are counted down to −12 eV, or −17 for Ga 4s. A shell may have gaps between its marks, so its centre is a mean and needn't be a level. Weight in a distant band can pull a mark far out, and the centre too.", "The shares of the highest filled and the lowest empty state are means over any states that are degenerate with them. Those within 0.3 eV can differ, since a flatter band nearby can outweigh that state.", "The rest of the states lies in shells that aren't named, such as most elements' outer s, or in no orbital, as between the atoms. Most metals' empty p shells aren't projected on, so their neighbours' counts and shares take in part of that weight.", "The remaining notes are on the crystal's structure and ground state.", "r²SCAN can choose the wrong magnetic order, or give one to a crystal that really has none."], "caution": "The crystal's structure or ground state is in some doubt; see the notes after the results.", "structure": {"cell": {"a": 4.47, "c": 8.937}, "sites": [["Pd", "2a", 0, 0, 0], ["Ga", "2a", 0, 0, 0.3323], ["Cr", "2a", 0, 0, 0.665], ["O", "4c", 0.1887, 0.1887, 0.5045], ["O", "4c", 0.1906, 0.1906, 0.8234], ["O", "4c", 0.2038, 0.2038, 0.1689]], "relaxed_in": "r²SCAN", "starting_structure": "a calculated one from the Alexandria database"}, "values": {"filled_shells": {"Pd 4d": {"electrons_per_atom": 7.8, "centre_eV": -4.1, "lower_mark_eV": -6.7, "upper_mark_eV": -1.0}, "Ga 4s": {"electrons_per_atom": 0.5, "centre_eV": -6.34, "lower_mark_eV": -7.7, "upper_mark_eV": -2.6}, "Ga 4p": {"electrons_per_atom": 0.7, "centre_eV": -4.6, "lower_mark_eV": -6.7, "upper_mark_eV": -1.7}, "Cr 3d": {"electrons_per_atom": 3.9, "centre_eV": -3.52, "lower_mark_eV": -6.3, "upper_mark_eV": -0.7}, "O 2p": {"electrons_per_atom": 4.8, "centre_eV": -3.29, "lower_mark_eV": -6.4, "upper_mark_eV": -0.8}}, "shares_within_0.3_eV_of_the_valence_band_top_percent": {"O 2p": 77, "Pd 4d": 18, "Cr 3d": 4, "the rest": 1}, "shares_within_0.3_eV_of_the_conduction_band_bottom_percent": {"O 2p": 45, "Cr 3d": 44, "Pd 4d": 6, "Ga 4p": 2, "the rest": 3}, "shares_of_the_highest_filled_state_percent": {"O 2p": 76, "Pd 4d": 22, "Cr 3d": 1, "the rest": 1}, "shares_of_the_lowest_empty_state_percent": {"Cr 3d": 55, "O 2p": 36, "Ga 4p": 3, "Pd 4d": 2, "the rest": 3}}, "ground_state": {"method": "r²SCAN", "program": "our DFT code", "energy_above_hull_meV_per_atom": 70, "magnetic_order": "antiferromagnetic"}, "notes_on_the_results": {"notes": ["The remaining notes are on the crystal's structure and ground state.", "Without a U, the gap in r²SCAN of a compound with moments on an open d shell can be several times too narrow."]}, "run_times": {"this_property": ["Our DFT code, r²SCAN single point with density of states (18 atoms, 196 k-points, 1,183-point k-mesh for the density of states, spin-polarised): 99 s on 16 vCPUs (AMD EPYC)."]}}